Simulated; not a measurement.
{"formula": "Ba2Ir2In3Sn", "space_group": "Cm", "property": "optical response and colour of a metal", "method": {"name": "r²SCAN", "program": "dft", "known_error": "In our tests on 21 metals, its reflectance near 633 nm missed the measured one by 4 percentage points in the median, but by 19 to 28 in copper, TiN and AuAl₂, and in an earlier test by 38 in VN."}, "notes": ["The spectrum is that of independent particles, without local fields or spin–orbit coupling. The free electrons' damping isn't calculated, but taken as 0.1 eV. The transitions between bands are smeared by 0.1 eV, and their lifetimes, which would smooth peaks and dips, are left out.", "A reflectance is a flat surface's at normal incidence, and the colour is that of its mirror reflection in daylight. They and ε are means over polarisations. The film is free-standing and has that mean ε, and the sunlight is AM1.5G. The sphere is far smaller than the wavelength, and a value for a range is a mean over photon energy.", "The lowest plasmon is taken as the first energy at which ε₁ rises through zero with an ε₂ under 2, or under 5 if that zero is sharp. The strongest peak of energy loss can lie far higher. Over 8 eV ε₁ often grazes zero, so the plasmon can be many eV wide, and another zero could have counted. Its energy hasn't been tested against measurement."], "values": {"unscreened_plasma_energy_of_free_electrons_eV": 3.24, "least_unscreened_plasma_energy_over_polarisations_eV": 2.54, "polarisation_of_plasmon_and_onset": "in the direction in which the crystal conducts best", "lowest_plasmon_eV": 11.22, "interband_onset_eV": null, "reflectance_percent": {"450 nm": 44, "550 nm": 46, "633 nm": 52, "650 nm": 53}, "permittivity_at_633_nm": {"ε1": -2.8, "ε2": 13}, "interband_ε2": {"0.5 eV": 52, "0.75 eV": 43, "1 eV": 32, "1.25 eV": 24, "1.5 eV": 21, "2 eV": 12, "3 eV": 11, "5 eV": 5.9}, "plasmonic_quality_−ε1/ε2_at_633_nm": 0.22, "colour_CIELAB": {"L*": 74, "a*": 3, "b*": 3, "C*": 5}, "sunlight_absorbed_by_an_opaque_piece_percent": 45, "daylight_through_a_10_nm_film_percent": 36, "width_of_hyperbolic_range_eV": 0.0, "absorption_of_a_small_sphere_in_water_um2_per_um3": {"400 to 700 nm": 21, "700 to 1350 nm": 6.3}, "mean_interband_ε2_from_800_to_2500_nm": 33}, "structure": {"cell": {"a": 11.833, "b": 4.481, "c": 7.99, "beta": 90.23}, "sites": [["Ba", "2a", 0, 0, 0], ["Ba", "2a", 0.1024, 0, 0.5026], ["Ir", "2a", 0.2679, 0, 0.9926], ["Ir", "2a", 0.8306, 0, 0.5046], ["In", "2a", 0.3802, 0, 0.3034], ["In", "2a", 0.3853, 0, 0.6907], ["In", "2a", 0.7196, 0, 0.1957], ["Sn", "2a", 0.7203, 0, 0.8073]], "relaxed_in": "r²SCAN", "starting_structure": "a calculated one from the Open Quantum Materials Database"}, "ground_state": {"method": "r²SCAN", "program": "dft", "energy_above_hull_meV_per_atom": 3, "magnetic_order": "none"}, "notes_on_the_results": {"notes": ["The free electrons' plasma energy is 3.24 eV (3.7 along b, 3.4 nearly perpendicular to the ab plane and 2.5 at 4° from a). The plasmon is given for light polarised in the direction in which the crystal conducts best. That polarisation's ε₁ first rises through zero at 1.24 eV, but with an ε₂ of 26 that is too damped to count as a plasmon. The lowest zero that is sharp, or has little loss, is the plasmon at 11.22 eV.", "For light polarised in the direction in which the crystal conducts best, the ε₂ of the transitions between bands is already over 1 at 0.3 eV, the lowest energy that is looked at, so no onset is given. A clear window, in which it stays under 1 just above the plasmon, is looked for only where the plasmon lies under 5 eV.", "At 633 nm, by axis, ε is −5.8 + 14i along b, −3.1 + 10i at 7° from c and 0.61 + 14i nearly perpendicular to the bc plane. Depending on the polarisation, the reflectance runs from 47 to 58%, a contrast of 11 points.", "The absorption of a small sphere of it in water has no strong, clear peak between 0.5 and 5 eV, but rises to 66 μm² per μm³ by 5 eV. The sphere's plasmon needs ε₁ near −3.5 and a small ε₂.", "From 3.48 eV to 6.85 eV, ε₁ is negative for one polarisation and positive for another, and that is the widest of several such stretches. But to count as hyperbolic it has to be larger in size than ε₂ in both, and no such range is 0.05 eV wide. Within that stretch it comes nearest at 4.54 eV, where ε is −1.7 + 5.3i nearly perpendicular to the ab plane and 1.7 + 5.2i at 3° from a."]}, "run_times": {"this_property": ["r²SCAN single point with independent-particle optics (8 atoms, 288 k-points, 144-point k-mesh for the optics, 134 bands, k·p interpolation between the k-points): 3.4 min on 4 vCPUs (AMD EPYC)."]}}